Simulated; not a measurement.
{"formula": "CdGaCl4", "space_group": "P-1", "property": "orbital make-up of the electronic states", "method": {"name": "r²SCAN+rVV10, with Löwdin's projections of the states", "program": "our DFT code", "known_error": "In our tests on 61 crystals, our DFT code and VASP agreed within 0.05 eV on a centre and 1 point on a share nine times in ten, but another choice of orbitals often changes a share by 10 to 60% of itself, and typically moves a centre by 0.1 eV, or by 0.3 for an early metal's d and 0.7 for a metal's p."}, "notes": ["Our DFT code projects the states on free atoms' orbitals, made orthogonal by Löwdin's method, and our own script averages over energy, so counts and shares are approximate.", "A shell's centre is the mean energy of the middle 80% of its filled states, over all its element's atoms, and its marks are the means around their 10% and 90% points. Its count includes its share of the bonds, so a formally empty shell has one too.", "In our tests against measurement (in arXiv:1505.05245 and arXiv:2007.11150), r²SCAN put the d states of Zn and Cd 1.6 to 3.2 eV too high.", "Energies are from the valence-band top, and states are counted down to −17 eV. A shell may have gaps between its marks, so its centre is a mean and needn't be a level. Weight in a distant band can pull a mark far out, and the centre too.", "The shares of the highest filled and the lowest empty state are means over any states that are degenerate with them. Those within 0.3 eV can differ, since a flatter band nearby can outweigh that state.", "The remaining notes are on the crystal's structure and ground state.", "The gap of a halide in r²SCAN+rVV10 is typically 25 to 35% too narrow, by our tests."], "caution": "Some of these results are doubtful; see the notes after them.", "values": {"filled_shells": {"Cd 4d": {"electrons_per_atom": 10.0, "centre_eV": -7.44, "lower_mark_eV": -8.0, "upper_mark_eV": -6.9}, "Ga 4s": {"electrons_per_atom": 0.9, "centre_eV": -9.27, "lower_mark_eV": -16.1, "upper_mark_eV": -6.5}, "Ga 4p": {"electrons_per_atom": 1.5, "centre_eV": null, "lower_mark_eV": null, "upper_mark_eV": -3.5}, "Cl 3p": {"electrons_per_atom": 5.4, "centre_eV": -3.02, "lower_mark_eV": -5.2, "upper_mark_eV": -1.9}}, "shares_within_0.3_eV_of_the_valence_band_top_percent": {"Cl 3p": 31, "Cd 4d": 1, "the rest": 68}, "shares_within_0.3_eV_of_the_conduction_band_bottom_percent": {"Cl 3p": 17, "Ga 4s": 17, "Ga 4p": 5, "the rest": 60}, "shares_of_the_highest_filled_state_percent": {"Cl 3p": 31, "Cd 4d": 1, "the rest": 68}, "shares_of_the_lowest_empty_state_percent": {"Ga 4s": 15, "Cl 3p": 14, "Ga 4p": 6, "the rest": 64}}, "structure": {"cell": {"a": 6.43, "b": 6.43, "c": 9.253, "alpha": 82.93, "beta": 76.44, "gamma": 59.72}, "sites": [["Cd", "2i", 0.0532, 0.4922, 0.3556], ["Ga", "2i", 0.2508, 0.8343, 0.7398], ["Cl", "2i", 0.0924, 0.8383, 0.1732], ["Cl", "2i", 0.2042, 0.5233, 0.8292], ["Cl", "2i", 0.3342, 0.8337, 0.5009], ["Cl", "2i", 0.4545, 0.1827, 0.1681]], "relaxed_in": "r²SCAN+rVV10", "starting_structure": "a guess, made by putting other elements into another crystal's structure, and relaxing or resizing it with learned potentials"}, "ground_state": {"method": "r²SCAN+rVV10", "program": "our DFT code", "energy_above_hull_meV_per_atom": 52, "magnetic_order": "none"}, "notes_on_the_results": {"notes": ["Part of Ga 4p lies far down, among the s bands, which pull its lower mark down to −16.1 eV, and can pull its centre too, which comes out at −8.41 eV, so neither is given as a value.", "The rest of the states lies in shells that aren't named, such as most elements' outer s, or in no orbital, as between the atoms. At the valence-band top and conduction-band bottom it is so large that the named shells are a poor description. Most metals' empty p shells aren't projected on, so their neighbours' counts and shares take in part of that weight."]}, "run_times": {"this_property": ["Our DFT code, r²SCAN+rVV10 single point with density of states (12 atoms, 75 k-points, 700-point k-mesh for the density of states): 57 s on 16 vCPUs (Intel Xeon)."]}}